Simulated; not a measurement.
{"formula": "Rb2CePuS4", "space_group": "P2/m", "property": "effective masses", "method": {"name": "r²SCAN+rVV10 without spin–orbit coupling or phonons, as the bare bands' conductivity masses, averaged over each edge's carriers at 300 K", "program": "The DFT code and BoltzTraP2 26.3.1"}, "notes": ["A carrier's mass is the harmonic mean over directions.", "The distance to the next band is the least at one k-point, among the states within 0.1 eV of the edge.", "A density-of-states mass is that of one band with both spins which would hold as many carriers.", "The moments are held in their order, which a real crystal may have lost at 300 K. Another order, even of nearly the same energy, can halve or double a heavy mass.", "Values are capped at 50 mₑ. A heavier mass is only rough, and the interpolation's noise can make it far too light.", "In reality an actinide's 5f bands are much changed by spin–orbit coupling and by correlation, which are left out, so the figures for any edge that is made of them are only a rough guide.", "Coordinates of k are in the reciprocal axes of the conventional cell.", "The remaining notes are on the crystal's structure and ground state.", "r²SCAN leaves the 4f electron of trivalent Ce at the Fermi level, which can make an insulator a metal. A partly filled 4f shell has several states in r²SCAN, and a calculation can end in one that is up to 0.1 eV per atom above the lowest.", "A partly filled 5f shell has several states in r²SCAN, and a calculation can end in one that is up to 0.1 eV per atom above the lowest, with another gap and another ranking of the magnetic orders.", "r²SCAN puts the filled 5f levels of plutonium too high and the empty ones too low, so the real gap may be much wider than r²SCAN's.", "r²SCAN+rVV10 can choose the wrong magnetic order, or give one to a crystal that really has none."], "caution": "Some of these results are doubtful; see the notes after them.", "values": {"electron_mass_mₑ": 11, "electron_masses_by_direction_mₑ": {"along b": 7.3, "at 2° from a": 8.3, "at 2° from the normal to the ab plane": "over 50"}, "electron_density_of_states_mass_mₑ": 7.1, "effective_density_of_conduction_states_at_300_K_per_cm3": 4.8e+20, "conduction_bottom_at": "zone-boundary point k = (0, 0.5, 0)", "distance_to_the_next_conduction_band_of_its_spin_eV": 0.0, "distance_to_the_conduction_bottom_of_the_other_spin_eV": 0.62, "hole_mass_mₑ": "over 50", "hole_masses_by_direction_mₑ": {"along b": 20, "at 5° from the normal to the ab plane": "over 50", "at 5° from a": "over 50"}, "hole_density_of_states_mass_mₑ": 15, "effective_density_of_valence_states_at_300_K_per_cm3": 1.4e+21, "valence_top_at": "zone-boundary point k = (0.5, 0.5, −0.5)", "distance_to_the_next_valence_band_of_its_spin_eV": 2.14, "distance_to_the_valence_top_of_the_other_spin_eV": 0.54}, "structure": {"cell": {"a": 7.302, "b": 4.195, "c": 7.96, "beta": 107.8}, "sites": [["Rb", "1a", 0, 0, 0], ["Rb", "1e", 0.5, 0.5, 0], ["Ce", "1f", 0, 0.5, 0.5], ["Pu", "1g", 0.5, 0, 0.5], ["S", "2m", 0.2364, 0, 0.6986], ["S", "2n", 0.272, 0.5, 0.3043]], "relaxed_in": "r²SCAN+rVV10", "starting_structure": "a calculated one from the Alexandria database"}, "ground_state": {"method": "r²SCAN+rVV10", "program": "dft", "energy_above_hull_meV_per_atom": 0, "magnetic_order": "ferrimagnetic", "kind_of_order_is_decided_in_this_method": false}, "notes_on_the_results": {"notes": ["Electrons, whose edge lies at the zone-boundary point k = (0, 0.5, 0): 7.35 mₑ along b, 8.29 at 2° from a and 57 at 2° from the normal to the ab plane, with a harmonic mean of 10.9. Their density-of-states mass, that of one band with both spins which would hold as many carriers as all their valleys do, is 7.12 mₑ. At the edge's own wavevector, the next band of its spin lies 0.09 eV higher. Among the states within 0.1 eV of the edge, that vertical distance falls to zero. The other spin's edge lies about 0.62 eV higher.", "Holes, whose edge lies at the zone-boundary point k = (0.5, 0.5, −0.5): 19.6 mₑ along b, 1200 at 5° from the normal to the ab plane and 3000 at 5° from a, with a harmonic mean of 58. Their density-of-states mass, that of one band with both spins which would hold as many carriers as all their valleys do, is 14.9 mₑ. At the edge's own wavevector, the next band of its spin lies 2.40 eV lower. Among the states within 0.1 eV of the edge, that vertical distance falls to about 2.14 eV. The other spin's edge lies about 0.54 eV lower.", "HSE06 puts the conduction bottom at zone-boundary point k = (0.5, 0.5, −0.5), so the electrons' masses may differ from these.", "HSE06 puts the valence top at Γ, so the holes' masses may differ from these.", "The gap of these bands, 0.30 eV, is well under HSE06's, 2.24, so their edges may be other states than the real ones, or have other shapes.", "The conduction band may be cerium's 4f, which r²SCAN misplaces.", "The remaining notes are on the crystal's structure and ground state.", "The ground state's moments on plutonium are the spins alone, without the orbital moments that spin–orbit coupling brings. The real moments on plutonium, and their order, may be quite different, or they may vanish.", "The magnetic order is undecided, since the states that were compared may fill their orbitals differently.", "An earlier run with moments ended about 23 meV per atom below the ground state that is given, in a state of the electrons that the final runs didn't find again. So the crystal's energy is probably too high by about that, and the differences between its magnetic orders are in doubt."], "on_the_method": {"known_error": "We have no test on magnets or on bands as narrow as its electrons' and holes', whose masses depend strongly on the functional, and whose real carriers often hop as small polarons."}}, "run_times": {"this_property": ["r²SCAN+rVV10 single point with band energies, 6 runs (8 atoms, 384 k-points, spin-polarised): from 71 s to 4.9 min (both of those: bands at 72 k-points) on 16 vCPUs (AMD EPYC), summing to 20 min.", "BoltzTraP2, band interpolation and Boltzmann transport (8 atoms, 4 bands, 331 irreducible k-points): 3 s on 4 vCPUs (AMD EPYC).", "Together these used 5.2 vCPU-hours."]}}